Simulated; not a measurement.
{"formula": "SnSiP", "space_group": "Cmcm", "property": "plasma frequency and Fermi velocity", "method": {"name": "r²SCAN+rVV10", "program": "The DFT code and BoltzTraP2 26.3.1", "known_error": "In our tests on 28 metals, its plasma frequencies missed the measured ones by 13% in the median and were mostly too high, most of all in the magnets Fe and FeSn, at 1.7 and 2.6 times the measured."}, "notes": ["BoltzTraP2 interpolated the bands from 275 irreducible k-points. The sums over the Fermi surface are at 300 K, without spin–orbit coupling. The plasma frequency is Drude's, unscreened. All electrons are taken to have one mean free path λ, which isn't calculated. Correlations that make electrons heavier are left out."], "values": {"plasma_frequency_eV": 4.45, "rms_fermi_velocity_1e5_m_per_s": 10.4, "resistivity_times_mean_free_path_1e-16_ohm_m2": 27.4, "lowest_plasma_frequency_eV": 1.38, "highest_plasma_frequency_eV": 6.52, "resistivity_times_mean_free_path_along_best_axis_1e-16_ohm_m2": 13.6, "resistivity_times_mean_free_path_along_worst_axis_1e-16_ohm_m2": 224}, "structure": {"cell": {"a": 3.484, "b": 18.958, "c": 4.129}, "sites": [["Sn", "4c", 0, 0.1958, 0.25], ["Si", "4c", 0, 0.4683, 0.25], ["P", "4c", 0, 0.8939, 0.25]], "relaxed_in": "r²SCAN+rVV10", "starting_structure": "a calculated one from the Alexandria database"}, "ground_state": {"method": "r²SCAN+rVV10", "program": "dft", "energy_above_hull_meV_per_atom": 74, "magnetic_order": "none"}, "notes_on_the_results": {"notes": ["The plasma frequency is 6.52 eV along a, 3.86 along c and 1.38 along b, with a root mean square of 4.45. On their own k-mesh, these sums have 0.16 states per eV and atom at the Fermi level.", "The resistivity times λ is 13.6 × 10⁻¹⁶ Ω m² along a, 31.6 along c and 224 along b, with a harmonic mean of 27.4."]}, "run_times": {"this_property": ["r²SCAN+rVV10 single point with band energies (6 atoms, 384 k-points, bands at 108 k-points): 16 s on 4 vCPUs (AMD EPYC).", "r²SCAN+rVV10 single point with band energies, 2 runs (6 atoms, 384 k-points): 7 s (bands at 320 k-points) and 8 s (bands at 275 k-points) on 16 vCPUs (AMD EPYC).", "BoltzTraP2, band interpolation and Boltzmann transport, 2 runs (6 atoms, 4 bands): 7 s (275 irreducible k-points) and 8 s (108 irreducible k-points) on 4 vCPUs (AMD EPYC).", "Together these used 6.1 vCPU-minutes."]}}